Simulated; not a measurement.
{"formula": "C14H26MnO20S2", "space_group": "P-1", "property": "magnetocrystalline anisotropy and orbital moments", "method": {"name": "r²SCAN with spin–orbit coupling, in the projected form, by second variation", "program": "dft", "known_error": "On insulators with first-row d³ or high-spin d⁵ ions in our tests, it missed the measured anisotropy by up to 0.35 meV per magnetic atom. On eight of those in the DFT code, second variation missed by up to 0.13 meV, which was half of that crystal's measured value, and gave the wrong sign for one with a tiny anisotropy. r²SCAN has no unique form for spins that can tilt. On 60 random magnets with small cells, in the DFT code but with older PAW data and coarser k-meshes, the spin–orbit part in its multicollinear form, which we trust less, differed from the projected form's by a median of 21%, and had the other sign for 6. In the projected form, second variation came within 10% of self-consistent runs for 56 of the 58 of those that had both."}, "notes": ["These values belong to the calculated collinear order, which may well not be the real one, and another order would have others.", "The anisotropy is for 0 K, and includes the dipolar energy.", "The remaining notes are on the crystal's structure and ground state.", "In our tests on oxides of divalent Mn or Ni, the gap in r²SCAN with a U was mostly too narrow, by up to 1.8 eV.", "r²SCAN+U+rVV10 can choose the wrong magnetic order, or give one to a crystal that really has none."], "caution": "Some of these results are doubtful; see the notes after them.", "values": {"anisotropy_constant_MJ_per_m3": 0.004, "anisotropy_energy_meV_per_magnetic_atom": 0.014, "easy_axis": "[0.33 1 −0.03]", "hard_axis": "[−0.45 0.14 1]", "direction_is_clear_of_the_known_error": false, "spin_magnetisation_T": 0.1}, "structure": {"cell": {"a": 6.901, "b": 6.966, "c": 13.748, "alpha": 92.46, "beta": 90.05, "gamma": 118.7}, "sites": [["Mn", "1a", 0, 0, 0], ["H", "2i", 0.0919, 0.7295, 0.3486], ["H", "2i", 0.1141, 0.1427, 0.8135], ["H", "2i", 0.0917, 0.2101, 0.3864], ["H", "2i", 0.1301, 0.9234, 0.82], ["H", "2i", 0.14, 0.6594, 0.5805], ["H", "2i", 0.2108, 0.4566, 0.0737], ["H", "2i", 0.1988, 0.4399, 0.9614], ["H", "2i", 0.2972, 0.1703, 0.6163], ["H", "2i", 0.3122, 0.8959, 0.0875], ["H", "2i", 0.336, 0.3237, 0.2447], ["H", "2i", 0.3639, 0.722, 0.2087], ["H", "2i", 0.424, 0.151, 0.0872], ["H", "2i", 0.4608, 0.2226, 0.8692], ["C", "2i", 0.2603, 0.2405, 0.3929], ["C", "2i", 0.3074, 0.6875, 0.5885], ["C", "2i", 0.3394, 0.219, 0.4834], ["C", "2i", 0.3536, 0.7585, 0.4128], ["C", "2i", 0.386, 0.6622, 0.6768], ["C", "2i", 0.397, 0.3019, 0.3138], ["C", "2i", 0.4415, 0.7448, 0.5076], ["O", "2i", 0.0593, 0.3253, 0.7526], ["O", "2i", 0.0623, 0.673, 0.7672], ["O", "2i", 0.1417, 0.3514, 0.0182], ["O", "2i", 0.1599, 0.0608, 0.8558], ["O", "2i", 0.1507, 0.7268, 0.4146], ["O", "2i", 0.207, 0.166, 0.5593], ["O", "2i", 0.294, 0.0177, 0.0636], ["O", "2i", 0.3282, 0.6102, 0.8625], ["O", "2i", 0.379, 0.7107, 0.1384], ["O", "2i", 0.4618, 0.795, 0.3374], ["S", "2i", 0.1982, 0.5651, 0.7721]], "relaxed_in": "r²SCAN+U+rVV10 (U = 1.7 eV on Mn)", "starting_structure": "a measured one from the Crystallography Open Database"}, "ground_state": {"method": "r²SCAN+U+rVV10", "program": "dft", "energy_above_hull_meV_per_atom": 102, "magnetic_order": "ferromagnetic", "kind_of_order_is_decided_in_this_method": false}, "notes_on_the_results": {"notes": ["Spin–orbit coupling is added to the collinear state by second variation. In r²SCAN the spin moments within atomic spheres are Mn 4.28 μB. This calculation leaves out the U, so its moments and gap differ from the ground state's. Without spin–orbit coupling, and on a rough k-mesh, the gap is about 1.9 eV.", "The easiest direction comes out as [0.33 1 −0.03]. Spins along [1 0.21 0.12] cost 0.0144 meV per magnetic atom more, and along [−0.45 0.14 1], the hardest, 0.0351. The barrier between the first two is K = 0.0040 MJ/m³. K is less than semilocal functionals usually miss by in an insulator, so which direction is easier isn't settled.", "In meV per magnetic atom, the energy along [1 0.21 0.12] less that along [0.33 1 −0.03] is made of +0.0128 from spin–orbit coupling in second variation and +0.0017 from the dipolar fields between the atoms (without a sample's shape). Half the change in each element's spin–orbit energy is Mn +0.0072, H +0.0000, C +0.0000, O +0.0052, S +0.0000. That splits what two elements cause together equally between them, and would add up to the first part if second order were exact.", "Orbital moments projected on orthogonalised (Löwdin) atomic orbitals are all under 0.002 μB.", "The anisotropy field 2|K|/M would be 0.100 T and the hardness 0.70, but no field, magnetic hardness or energy product is given as a value, since K's sign isn't settled.", "The dipolar part is summed over the spin density of the run without spin–orbit coupling. It leaves out each atom's field on itself, taking an atom to be all the points that lie nearest to it. With touching spheres as the atoms, it would be +0.0019 meV per magnetic atom, in place of +0.0017.", "In its projected form, r²SCAN sees the spin density only along the direction that is being tested, so a tilt of the spins away from that direction has no exchange field.", "The finest k-mesh has 192 points, with a smearing of 0.05 eV. The directions are compared by their free energies at that smearing. The PAW data and the cutoff, of 594 eV, are the defaults of the DFT code.", "The remaining notes are on the crystal's structure and ground state.", "Its volume ends 5% smaller than in the measured structure from which it began. The calculation leaves out thermal and zero-point expansion.", "The magnetic order is undecided, since the lowest states are too close to rank with confidence."]}, "run_times": {"this_property": ["r²SCAN single point (63 atoms, 24 k-points, spin-polarised): 35 s on 8 vCPUs (Intel Xeon).", "NumPy and SciPy, dipolar sum over the spin density: 64 s on 8 vCPUs (Intel Xeon).", "r²SCAN single point with force-theorem magnetic anisotropy, continued from the converged state, 2 runs (63 atoms, 24 k-points, spin-polarised): 1.9 min and 7.0 min (192-point k-mesh for the non-self-consistent bands) on 8 vCPUs (Intel Xeon).", "Together these used 85 vCPU-minutes."]}}